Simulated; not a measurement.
{"formula": "Pr2WN4", "space_group": "Fddd", "property": "band gap", "method": {"name": "HSE06, without phonons or spin–orbit coupling, but for the values that name the coupling", "program": "our DFT code", "known_error": "In our tests on six semiconductors with 4f electrons in the core, HSE06's gap was narrower than the measured one, mostly an edge of absorption, by 0.35 eV on average and by up to 0.6."}, "notes": ["HSE06's band edges were sought on its k-mesh, at points where the ground state's bands lie at or near their edges, and where its own levels pointed to a narrower gap. So a place that symmetry doesn't fix is usually taken from those bands, and is only rough.", "Real 4f levels can lie within the gap, and absorb light below it.", "Coordinates of k are in the reciprocal axes of the conventional cell.", "The remaining notes are on the crystal's structure and ground state.", "Pr is calculated as trivalent, with its 4f electrons held in the core, so their moment and levels are left out. Its PAW file is pslibrary's, regenerated with an added f projector that was set by agreement with VASP.", "The ground state's values with spin–orbit coupling are our DFT code's without it, plus the changes that VASP finds in r²SCAN, since our DFT code can't add it with our PAW files that hold 4f electrons in the core."], "caution": "Some of these results are doubtful; see the notes after them.", "values": {"band_gap_eV": 2.15, "gap_type": "indirect", "valence_top_at": "near k = (0, 0.76, 0)", "conduction_bottom_at": "Γ", "least_direct_gap_eV": 2.33, "least_direct_gap_at": "Γ", "band_gap_with_spin_orbit_eV": 2.15, "least_direct_gap_with_spin_orbit_eV": 2.3}, "structure": {"origin_choice": 2, "cell": {"a": 6.737, "b": 10.619, "c": 13.089}, "sites": [["Pr", "16f", 0.125, 0.4349, 0.125], ["W", "8a", 0.125, 0.125, 0.125], ["N", "32h", 0.0332, 0.2617, 0.4476]], "relaxed_in": "r²SCAN", "starting_structure": "a calculated one from the Alexandria database"}, "ground_state": {"method": "r²SCAN", "program": "our DFT code", "energy_above_hull_meV_per_atom": 26, "band_gap_eV": 1.56, "band_gap_with_spin_orbit_eV": 1.55, "magnetic_order_without_4f_moments": "none"}, "notes_on_the_results": {"notes": ["Spin–orbit coupling doesn't change the gap in VASP's r²SCAN on this structure, and so is taken not to change HSE06's. That is only an estimate. The least direct gap with it is estimated in the same way. The coupling can't be added in our DFT code, since our PAW files with 4f electrons in the core are only scalar-relativistic.", "The remaining notes are on the crystal's structure and ground state.", "The crystal lies 26 meV per atom above another structure of this formula, one built by analogy with a form of Pr₂CrN₄, in space group P2_1/c."]}, "run_times": {"this_property": ["Our DFT code, HSE06 single point with band energies (14 atoms, 45 k-points, bands at 7 k-points): 2.5 min on 16 vCPUs (AMD EPYC)."]}}